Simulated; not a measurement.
{"formula": "Pu2SeCl2", "space_group": "R-3m", "property": "relaxed structure and formation energy", "method": {"name": "r²SCAN+rVV10", "program": "dft", "known_error": "On compounds of Pa to Cm in our tests, with or without rVV10, it missed over 50 measured formation enthalpies by 0.07 to 0.08 eV per atom and 147 volumes by 2.2% on average."}, "notes": ["A learned potential took the relaxation's first steps, and DFT finished it. No distortion of lower symmetry was looked for, except any that an order of spins or orbitals brings, so the crystal may be unstable against one.", "The values with spin–orbit coupling rest on a further run, with no atom moved and the spins started along c. All the others leave it out. With Pa to Cm we haven't tested the coupling's effect on the formation energy against measurement, and it can differ much between functionals and between programs.", "The hull is built from a list of measured and predicted phases of these elements, in the same method. Most of those were relaxed by a learned potential and then loosely by DFT, which in a few left the potential's cell as it was.", "In our tests the cohesive energies of Th to Cm missed by up to 1 eV per atom.", "The density takes Pu's mass number as 244.", "Our list of phases has no other structure of this formula, so none was compared.", "A partly filled 5f shell has several states in r²SCAN, and a calculation can end in one that is up to 0.1 eV per atom above the lowest, with another gap and another ranking of the magnetic orders. In our tests, r²SCAN's volumes for metals with moments on plutonium ran from 6% too small to 10% too large.", "The moments on plutonium are the spins alone, without the orbital moment, which opposes the spin and is usually as large or larger. The real moments on plutonium, and their order, may be quite different, and in many such metals they vanish. With five 5f electrons plutonium's real moment is about 1 μB at most, and with six it is zero, so a larger spin here doesn't mean a larger real moment.", "Plutonium has no stable isotope, so this crystal is radioactive.", "DFT can miss strong correlation in the 5f bands of plutonium, so the real states at the Fermi level may be quite different.", "Without a U, r²SCAN+rVV10 can turn an insulating oxide or halide with moments into a metal.", "r²SCAN+rVV10 can give a metal moments that are too large, or that the real one lacks, and can choose the wrong order."], "caution": "Some of these results are doubtful; see the notes after them.", "values": {"formation_energy_eV_per_atom": -2.101, "energy_above_hull_meV_per_atom": 67, "cohesive_energy_eV_per_atom": 4.65, "band_gap_eV": 0.0, "states_at_fermi_level_per_eV_per_atom": null, "unenhanced_sommerfeld_coefficient_mJ_per_K2_per_mol_of_atoms": null, "density_g_per_cm3": 8.05, "volume_Å3_per_atom": 26.32, "magnetic_order": "antiferromagnetic", "kind_of_order_is_decided_in_this_method": true, "net_moment_μB_per_formula_unit": 0.0, "formation_energy_with_spin_orbit_eV_per_atom": -2.046, "band_gap_with_spin_orbit_eV": 0.0, "states_at_fermi_level_with_spin_orbit_per_eV_per_atom": null, "dimensions_of_bonding": 2, "is_polar": false, "nearest_neighbours_Å": {"Pu–Cl": 2.83, "Pu–Se": 2.9}, "neighbours": {"Pu": "3 Cl at 2.83 Å and 3 Se at 2.90 Å [PuCl₃Se₃ octahedron, angles 86 to 93°]", "Se": "6 Pu at 2.90 Å", "Cl": "3 Pu at 2.83 Å"}, "shortest_distances_of_other_pairs_Å": {"Pu–Pu": 3.96}, "lowest_mixture_of_other_formulas": [{"formula": "Pu2Cl5", "space_group": "C2/c", "share_of_atoms": 0.56, "formation_energy_eV_per_atom": -2.505, "structure_is_from": "OQMD"}, {"formula": "PuSe", "space_group": "R-3m", "share_of_atoms": 0.4, "formation_energy_eV_per_atom": -1.914, "structure_is_from": "the Materials Project"}, {"formula": "Pu", "share_of_atoms": 0.04}], "energy_above_that_mixture_meV_per_atom": 67}, "structure": {"cell": {"a": 3.955, "c": 29.141}, "sites": [["Pu", "6c", 0, 0, 0.3945], ["Se", "3a", 0, 0, 0], ["Cl", "6c", 0, 0, 0.2149]], "relaxed_in": "r²SCAN+rVV10", "before_relaxation": {"source": "a calculated one from the Alexandria database", "space_group": "R-3m", "cell": {"a": 4.123, "c": 29.822}, "sites": [["Pu", "6c", 0, 0, 0.391], ["Se", "3a", 0, 0, 0], ["Cl", "6c", 0, 0, 0.2241]]}}, "notes_on_the_results": {"notes": ["Through its 3 Se and 3 Cl, Pu shares edges with 9 Pu, and corners with 3 Pu (Pu–Se–Pu 180°).", "The strongest bonds, judged by their lengths, form layers, and the shortest contact between those is Cl–Cl at 3.62 Å.", "The formation energy is relative to distorted δ-Pu (not its usual form, antiferromagnetic in r²SCAN+rVV10, unlike the real metal), trigonal Se and Cl₂ molecules.", "Against the structure on which the magnetic orders were first compared, the lowest one's relaxation strains the crystal by up to 2.8%.", "No value is given for the states at the Fermi level or the Sommerfeld coefficient, since the states vary too steeply with energy there for an average to describe them."]}, "run_times": {"relaxation_and_ground_state": ["The learned potential PET-OMat, first guess at the structure, which DFT may not use (5 atoms): 9 s on 4 vCPUs (AMD EPYC).", "r²SCAN+rVV10 single point, 7 runs (5 atoms, spin-polarised): from 63 s to 3.3 min (both of those: 169 k-points, light settings) on 4 vCPUs (Intel Xeon), summing to 16 min.", "r²SCAN+rVV10 single point, 8 runs (spin-polarised, light settings): from 22 s (10 atoms, 200 k-points) to 4.0 min (20 atoms, 256 k-points) on 16 vCPUs (Intel Xeon), summing to 10 min.", "r²SCAN+rVV10 relaxation, 7 runs (spin-polarised): from 81 s (5 atoms, 784 k-points, 2 steps) to 6.4 min (10 atoms, 80 k-points, 13 steps) on 16 vCPUs (Intel Xeon), summing to 19 min.", "r²SCAN+rVV10 single point with band energies (5 atoms, 784 k-points, bands at 208 k-points, spin-polarised): 79 s on 16 vCPUs (Intel Xeon).", "r²SCAN+rVV10 single point with density of states (5 atoms, 169 k-points, 1,352-point k-mesh for the density of states, spin-polarised): 34 s on 16 vCPUs (Intel Xeon).", "r²SCAN+rVV10+SOC single point with density of states (5 atoms, 169 k-points, 1,352-point k-mesh for the density of states): 2.4 min on 16 vCPUs (Intel Xeon).", "Together these used 10 vCPU-hours."]}}